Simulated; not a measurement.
{"formula": "Ag2GeO3", "space_group": "P2_12_12_1", "property": "pair of antisites", "of": {"defect": "Ag and Ge on each other's sites", "charge": 0}, "method": {"name": "r²SCAN supercell, relaxed in a fixed cell", "program": "dft", "known_error": "It wasn't checked against measurement; in seven tests a larger cell changed it by up to 0.34 eV, and may change it by more where the two atoms aren't neighbours or leave their sites."}, "notes": ["Those differ slightly, which adds to the error of any difference between the runs, and can by itself fail a check.", "Two nearby atoms of unlike elements, from among Ag and Ge, were exchanged in a supercell of 96 atoms that repeats every 11.6 Å, and all atoms were relaxed in the fixed cell.", "Only the neutral defect was calculated, though in a crystal with a gap a charged one may cost less.", "An element's sites are numbered in the order in which the structure lists them.", "The remaining notes are on the crystal's structure and ground state.", "r²SCAN puts Cu's and Ag's filled d levels too high, so such a compound's gap is typically 0.8 to 1.5 eV too narrow, and can close."], "values": {"energy_to_exchange_two_nearby_atoms_eV": 3.86}, "structure": {"cell": {"a": 4.655, "b": 6.985, "c": 10.569}, "sites": [["Ag", "4a", 0.0174, 0.1039, 0.2729], ["Ag", "4a", 0.0905, 0.1292, 0.6245], ["Ge", "4a", 0.019, 0.6319, 0.5646], ["O", "4a", 0.1516, 0.9154, 0.959], ["O", "4a", 0.1945, 0.6436, 0.7107], ["O", "4a", 0.2279, 0.3282, 0.9404]], "relaxed_in": "r²SCAN", "starting_structure": "a calculated one from the Materials Project"}, "ground_state": {"method": "r²SCAN", "program": "dft", "energy_above_hull_meV_per_atom": 15, "magnetic_order": "none"}, "notes_on_the_results": {"notes": ["The cheapest pair is Ag2–Ge (3.58 Å), whose exchange takes 3.86 eV.", "The mean distance to the atoms that were nearest to each site goes from 2.17 to 1.83 Å with Ge on Ag2's site (2 O) and from 1.76 to 2.29 Å with Ag on Ge's site (4 O, which end at 2.11 to 2.47 Å). The distances that shorten by 0.4 Å or more, to under 3.6 Å, are 1 Ge–O from 2.46 to 1.73 Å, 1 Ag–Ge from 2.93 to 2.52 Å, 1 Ag–Ag from 3.32 to 2.87 Å, 1 Ag–Ag from 3.55 to 3.01 Å, 1 Ag–O from 2.67 to 2.25 Å, 1 Ag–Ag from 3.81 to 3.23 Å and 10 more, which may include new bonds. Besides, 1 Ge, 1 Ag and 4 O move by 0.6 to 0.8 Å.", "The crystal's gap in r²SCAN is 0.43 eV, and the swap leaves 2.0 electrons in it, about 0.2 eV above the valence band (from 0.2 to 0.6 eV in this cell).", "A learned potential (PET-OMat) gave DFT its first guesses. It also pushed the atoms around this pair to look for other minima, and the lowest that it reached in that way led DFT to the same energy as another starting structure. Also relaxed: Ag1–Ge (3.33 Å), 0.14 eV higher; Ag2–Ge (3.36 Å), 0.16 eV higher; Ag2–Ge (3.32 Å), 0.32 eV higher; Ag2–Ge (3.55 Å), 0.43 eV higher; Ag1–Ge (3.59 Å) from its first guess, 0.55 eV higher; Ag2–Ge (3.79 Å), 0.55 eV higher; Ag1–Ge (3.32 Å), 0.56 eV higher; Ag1–Ge (3.59 Å) from a pushed guess, 0.97 eV higher; Ag1–Ge (3.58 Å), 1.08 eV higher; Ag1–Ge (3.81 Å), 1.20 eV higher."]}, "run_times": {"this_property": ["The learned potential PET-OMat, relaxations of a supercell with an antisite pair (96 atoms, 10 defect positions): 3.0 min on 16 vCPUs (AMD EPYC).", "r²SCAN relaxation in a fixed cell, 22 runs (96 atoms, 2×2×2 k-mesh): from 1.7 min (8 steps) to 10 min (spin-polarised, 8 steps) on 16 vCPUs, summing to 82 min.", "r²SCAN single point, 28 runs (96 atoms): from 85 s to 4.3 min (both of those: 2×2×2 k-mesh, spin-polarised) on 16 vCPUs, summing to 61 min.", "r²SCAN single point (24 atoms, 32 k-points): 24 s on 4 vCPUs (AMD EPYC).", "r²SCAN single point, 2 runs (96 atoms, 2×2×2 k-mesh, spin-polarised): 5.3 to 5.7 min each on 16 vCPUs (AMD EPYC).", "Together these used 42 vCPU-hours.", "Its runs, timed or not, include those on the perfect crystal."]}}